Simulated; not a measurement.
{"formula": "Ca", "space_group": "Fm-3m", "property": "sound speeds, the Debye temperature, and rough estimates of the thermal conductivity", "method": {"name": "Christoffel's equation for sound, starting from the crystal as relaxed in revPBE", "program": "dft", "run_in": "revPBE", "by_quantity": ["Debye temperature, longitudinal speed of sound, transverse speed of sound: revPBE, from the elastic constants"], "in_general": "The elastic constants, from strained cells in the ground state's own method, give the speeds and the Debye temperature. Cahill's model gives the conductivity of a glass, and Slack's formula a rough one for the crystal, with no scattering calculated and the anharmonicity guessed from Poisson's ratio. In our test on 51 measured crystals, with r²SCAN's elastic constants, Slack's was typically off by a factor of 2.6, either way. The ground state's own program gives the stresses. Our own scripts fit the elastic constants to them, and apply the published formulas."}, "values": {"longitudinal_sound_speed_of_a_polycrystal_in_km/s": 4.24, "shear_sound_speed_of_a_polycrystal_in_km/s": 2.34, "Debye_mean_of_the_sound_speeds_in_km/s": 2.53, "highest_sound_speed_in_any_direction_in_km/s": 4.78, "lowest_sound_speed_in_any_direction_in_km/s": 1.59, "acoustic_impedance_of_a_polycrystal_in_MRayl": 6.4, "Debye_temperature_from_the_elastic_constants_in_K": 213, "least_lattice_thermal_conductivity_at_300_K_by_Cahill's_model_in_W/(m_K)": 0.38, "lattice_thermal_conductivity_at_300_K_by_Slack's_formula_in_W/(m_K)": null}, "structure": {"cell": {"a": 5.601}, "sites": [["Ca", "4a", 0, 0, 0]], "relaxed_in": "revPBE", "starting_structure": "a measured one from the Crystallography Open Database"}, "notes_on_the_results": {"notes": ["Sound, from the elastic constants by the DFT code's revPBE: in a polycrystal 4.24 km/s lengthwise and 2.34 in shear, from a bulk modulus of 16.2 GPa, a shear modulus of 8.3 GPa and a density of 1.52 g/cm³. Its acoustic impedance is 6.4 MRayl.", "The three waves' speeds in km/s are 3.75, 3.02 and 3.02 along a. Over all directions they range from 1.59 to 4.78.", "Debye temperature: 213 K, from a mean speed of 2.53 km/s, which is over the single crystal's directions and weights the slowest waves most.", "Cahill's model gives 0.38 W/(m K) at 300 K for the conductivity that its lattice would have as a glass, which is roughly the least that it could have.", "In revPBE it is a metal, whose electrons carry and scatter heat, so Slack's estimate is left out."]}, "run_times": {"this_calculation": ["revPBE relaxation in a fixed cell for the elastic constants, 2 runs (1 atom, 21×21×21 k-mesh, 1 step): 4 s each on 4 vCPUs (AMD EPYC)."]}}